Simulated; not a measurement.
{"formula": "Mg3FeO4", "space_group": "Fmmm", "property": "Bader charges", "method": {"name": "r²SCAN+U (U = 2.5 eV on Fe), with Bader's analysis of the density", "program": "our DFT code", "known_error": "In our tests on over 100 crystals, our DFT code's and VASP's mean charges of an element differed by 0.01 e in the median, and by about 0.3 e at most, in perchlorates, where our DFT code's match a calculation with all the electrons."}, "notes": ["Sites are numbered by element in the order of the structure's list, and are given only where an element's atoms differ by 0.05 e or more.", "A Bader charge is not an oxidation state: in a salt it's usually smaller, and in an alloy it also counts how the atoms share the space.", "Our own script averages the atoms' charges, and gives any maximum of the density on a bond between two like atoms of a non-metal or metalloid to those atoms.", "The remaining notes are on the crystal's structure and ground state.", "In our tests on oxides, the gap in r²SCAN with a U missed measured ones by 0.5 eV on average, and was about as often too wide as too narrow.", "r²SCAN+U can choose the wrong magnetic order, or give one to a crystal that really has none.", "With a U, an order of the d orbitals can distort a crystal far more than it really does."], "caution": "The crystal's structure or ground state is in some doubt; see the notes after the results.", "structure": {"cell": {"a": 5.96, "b": 6.007, "c": 8.554}, "sites": [["Mg", "4a", 0, 0, 0], ["Mg", "8f", 0.25, 0.25, 0.25], ["Fe", "4b", 0, 0, 0.5], ["O", "8e", 0.25, 0.25, 0], ["O", "8i", 0, 0, 0.2418]], "relaxed_in": "r²SCAN+U (U = 2.5 eV on Fe)", "starting_structure": "a calculated one from the Alexandria database"}, "values": {"mean_charges_e": {"Mg": 1.75, "Fe": 1.39, "O": -1.66}, "charges_of_unlike_sites_e": {"O1": -1.63, "O2": -1.69}, "mean_basin_volumes_Å3": {"Mg": 4.5, "Fe": 9.0, "O": 13.5}}, "ground_state": {"method": "r²SCAN+U", "program": "our DFT code", "energy_above_hull_meV_per_atom": 14, "magnetic_order": "antiferromagnetic"}, "notes_on_the_results": {"notes": ["The remaining notes are on the crystal's structure and ground state.", "The crystal's structure is within 0.1 Å of space group I4/mmm.", "The crystal's relaxation began in space group I4/mmm with 8 atoms in the primitive cell, and didn't keep that symmetry.", "The lowest calculated mixture of competing phases rests on the fitted energy of Fe, with which that metal's compounds are usually off by 0.1 eV for each of its atoms, and seldom by over 0.3. Alloys and other metal-rich compounds of Fe are left out in r²SCAN+U, and one of them might lower the mixture."]}, "run_times": {"this_property": ["Our DFT code, r²SCAN+U single point with Bader charges (16 atoms, 288 k-points, spin-polarised): 18 s on 16 vCPUs (Intel Xeon)."]}}